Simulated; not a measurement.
{"formula": "In8Ga", "space_group": "I4/mmm", "property": "plasma frequency and Fermi velocity", "method": {"name": "r²SCAN", "program": "The DFT code and BoltzTraP2 26.3.1", "known_error": "In our tests on 28 metals, its plasma frequencies missed the measured ones by 13% in the median and were mostly too high, most of all in the magnets Fe and FeSn, at 1.7 and 2.6 times the measured."}, "notes": ["The sums over the Fermi surface are at 300 K, without spin–orbit coupling. The plasma frequency is Drude's, unscreened. All electrons are taken to have one mean free path λ, which isn't calculated. Correlations that make electrons heavier are left out."], "caution": "Some of these results are doubtful; see the notes after them.", "structure": {"cell": {"a": 9.781, "c": 4.763}, "sites": [["In", "8h", 0.3367, 0.3367, 0], ["In", "8i", 0.3293, 0, 0], ["Ga", "2a", 0, 0, 0]], "relaxed_in": "r²SCAN", "starting_structure": "a calculated one from the Alexandria database"}, "values": {"plasma_frequency_eV": 9.26, "rms_fermi_velocity_1e5_m_per_s": 14.1, "resistivity_times_mean_free_path_1e-16_ohm_m2": 8.7, "lowest_plasma_frequency_eV": 9.1, "highest_plasma_frequency_eV": 9.58, "resistivity_times_mean_free_path_along_best_axis_1e-16_ohm_m2": 8.11, "resistivity_times_mean_free_path_along_worst_axis_1e-16_ohm_m2": 9.02}, "ground_state": {"method": "r²SCAN", "program": "dft", "energy_above_hull_meV_per_atom": 47, "magnetic_order": "none"}, "notes_on_the_results": {"notes": ["The plasma frequency is 9.10 eV in the ab plane and 9.58 along c, with a root mean square of 9.26. On their own k-mesh, these sums have 0.42 states per eV and atom at the Fermi level.", "The resistivity times λ is 9.02 × 10⁻¹⁶ Ω m² in the ab plane and 8.11 along c, with a harmonic mean of 8.70.", "A check of the slopes at some points suggests that the interpolation makes the plasma frequency about 4% too low."]}, "run_times": {"this_property": ["r²SCAN single point with band energies (9 atoms, 192 k-points, bands at 42 k-points): 15 s on 4 vCPUs (AMD EPYC).", "r²SCAN single point with band energies, 18 runs (9 atoms, 192 k-points): from 9 s (bands at 110 k-points) to 70 s (bands at 2,065 k-points) on 16 vCPUs (AMD EPYC), summing to 9.2 min.", "BoltzTraP2, band interpolation and Boltzmann transport, 5 runs (9 atoms, 9 bands): from 12 s (42 irreducible k-points) to 25 s (1,595 irreducible k-points) on 4 vCPUs (AMD EPYC), summing to 82 s.", "BoltzTraP2, band interpolation and Boltzmann transport, 2 runs (9 atoms, 9 bands): 2.4 min (4,305 irreducible k-points) and 12 min (12,390 irreducible k-points) on 32 vCPUs.", "Together these used 10 vCPU-hours."]}}